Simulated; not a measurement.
{"series": "Selective deposition: a molecule's loss from a layer of each inhibitor on amorphous Si₃N₄ with 4.3 NH₂ and 4.3 NH per nm², by H₂ [hydrogen]", "what_changes": "the inhibitor", "about": "These values are gathered from the members' own records, and the series may have further members that aren't given here. A pair of members is compared in the methods that have both. The methods disagree on it if two put it in opposite orders, each by more than any stated margin, and it's otherwise too close to tell if one is within that margin. Signs are counted likewise. A percentage is null where the mean size is within the margin. Agreement between methods doesn't show that they're right.", "quantities": [{"quantity": "the energy of the fastest reaction's top, from the reactants, in eV", "methods_and_checks": ["Each member is the first loss from one small, full layer, of a molecule from its better-held half (or of the nearest pairs, for a disulfide). A molecule's going back as it came is left out of the losses by heat. Which sorts were searched depends on what lies near those molecules, such as a proton of the face's, so a difference between members may be their packings' doing. A lower path, or another reaction altogether, may exist. Plane-wave PAW DFT on slabs in the DFT code. Learned potentials proposed the structures, r²SCAN+rVV10 converged them, and any other method is a single point on those. Energies have no zero-point terms. The fastest of the searched reactions is taken for each member, by transition-state theory at 250 °C and 10 Pa, so its sort can change along the series. No rate can exceed the gas's collisions with a site. A star marks what is bound to the surface, and an amorphous face is one small patch, whose sites may not be typical. A product can fall back until its by-product leaves, or until a further step uses it up, which is assumed to take a second. An H atom that splits off an arriving molecule on a metal is assumed not to return. This method's transition states missed our check against measurements: r²SCAN+rVV10 put 18 of 19, mostly of small molecules on silicon and metals, lower against the gas than experiments do, and was off by 0.38 eV on average (76% of their mean size, or 3.7 decades in a rate at 250 °C), and rev-vdW-DF2 by 0.30 eV (59%). A second check judged r²SCAN+rVV10's mean errors by pass marks that we fixed beforehand. Its measurements are mostly of small molecules, and its desorptions mostly of weakly bound ones, near 200 K. The 55 free-energy barriers to desorption from metals were 22% off, mostly too high, which passes, but is no better than guessing one value for all (rev-vdW-DF2 was 30% off, mostly too low, and misses). Without Au and Ag r²SCAN+rVV10's error is 32%, which would miss. The 31 on bare oxides and graphite were 18% off, which passes (rev-vdW-DF2 was 29% off, and misses). The 20 prefactors of desorption were 1.5 decades off, mostly too high, which only just passes, but is no better than guessing one value for all. The 16 free-energy barriers to a first reaction on metals were 26% off, mostly too low, which misses (rev-vdW-DF2 was 26% off, mostly too low, and misses). The 14 free-energy barriers to a layer's decomposition on metals were 51% off, mostly too high, which misses, and is no better than guessing one value for all (rev-vdW-DF2 was 50% off, and misses). The worst was four times too high, in a perfect layer that left its fragments no free site, and 3 more layers gave no value. The 10 chances that a precursor reacts at a collision were 4.2 decades off, too high in 8, which misses, and is no better than guessing one value for all (rev-vdW-DF2 was 4.0 decades off, too high in 8, and misses). About half of those references are our estimates from the dose that saturates a face, whereas the calculation is for its best site. The 12 chances that H₂ or CH₄ reacts at a collision with a metal were 1.6 decades off, too high in 12, which passes (rev-vdW-DF2 was 1.0 decades off, too high in 10, and passes). The 43 full layers' densities were 27% off, which misses. On metals the outcome was right for 42 of 43 molecules that react on heating, and 18 of 27 that leave whole, which misses. Another 5 of its slowest cases hadn't ended. No rate was checked for a precursor of Mo, Ru or Hf, on a native oxide, or for any precursor on a layer. These are calculated steps on ideal slabs, and no forecast of whether or where a film grows, even where the methods agree. A rule that we built on such steps called 22 of 50 published cases of selective deposition rightly (44%), where always saying “no selectivity” gets 25."], "members": [{"member": "AcOH [acetic acid]", "note": "C₂H₃O₂* + H₂ → AcOH + H*. The layer is crowded, in that its weakest molecule gains 0.3 eV less than a lone one in r²SCAN+rVV10. Any one molecule's loss can relieve that, so a fast loss may only thin the layer.", "r²SCAN+rVV10": 1.9, "rev-vdW-DF2": 1.85, "optB88-vdW": 1.92, "HSE06-D3(BJ)": 1.91, "ωB97M-V": 2.11}, {"member": "CF₃COOH [trifluoroacetic acid]", "note": "C₂F₃O₂* + H₂ → CF₃COOH + H*. The layer is crowded, in that its weakest molecule gains 0.5 eV less than a lone one in r²SCAN+rVV10. Any one molecule's loss can relieve that, so a fast loss may only thin the layer.", "r²SCAN+rVV10": 1.89, "rev-vdW-DF2": 1.8, "optB88-vdW": 1.85, "HSE06-D3(BJ)": 1.88, "ωB97M-V": 2.1}, {"member": "HCOOH [formic acid]", "note": "CHO₂* + H₂ → HCOOH + H*. The layer is crowded, in that its weakest molecule gains 0.3 eV less than a lone one in r²SCAN+rVV10. Any one molecule's loss can relieve that, so a fast loss may only thin the layer.", "r²SCAN+rVV10": 1.89, "rev-vdW-DF2": 1.84, "optB88-vdW": 1.91, "HSE06-D3(BJ)": 1.87, "ωB97M-V": 2.09}, {"member": "Hacac [acetylacetone (enol)]", "note": "C₅H₇O₂* + H₂ → Hacac + H*. A stretch of its way has no located saddle, and a higher one may lie there. The layer is crowded, in that its weakest molecule gains 0.3 eV less than a lone one in r²SCAN+rVV10. Any one molecule's loss can relieve that, so a fast loss may only thin the layer.", "r²SCAN+rVV10": 1.95, "rev-vdW-DF2": 1.89, "optB88-vdW": 1.98, "HSE06-D3(BJ)": 1.97, "ωB97M-V": 2.22}, {"member": "Hhfac [hexafluoroacetylacetone (enol)]", "note": "C₅HF₆O₂* + H₂ → Hhfac + H*.", "r²SCAN+rVV10": 1.91, "rev-vdW-DF2": 1.87, "optB88-vdW": 1.93, "HSE06-D3(BJ)": 1.99, "ωB97M-V": 2.22}, {"member": "Hthd [2,2,6,6-tetramethyl-3,5-heptanedione (enol)]", "note": "C₁₁H₁₉O₂* + H₂ → Hthd + H*.", "r²SCAN+rVV10": 1.84, "rev-vdW-DF2": 1.79, "optB88-vdW": 1.86, "HSE06-D3(BJ)": 1.84, "ωB97M-V": 2.01}, {"member": "MeSO₃H [methanesulfonic acid]", "note": "CH₃O₃S* + H₂ → MeSO₃H + H*. The layer is crowded, in that its weakest molecule gains 0.3 eV less than a lone one in r²SCAN+rVV10. Any one molecule's loss can relieve that, so a fast loss may only thin the layer.", "r²SCAN+rVV10": 2.05, "rev-vdW-DF2": 2.04, "optB88-vdW": 2.14, "HSE06-D3(BJ)": 2.01, "ωB97M-V": 2.23}, {"member": "OctPO₃H₂ [octylphosphonic acid]", "note": "C₈H₁₈O₃P* + H₂ → OctPO₃H₂ + H*. In r²SCAN+rVV10 its products lie 0.64 eV above that top, which can matter more to its rate. The layer is crowded, in that its weakest molecule gains 0.5 eV less than a lone one in r²SCAN+rVV10. Any one molecule's loss can relieve that, so a fast loss may only thin the layer.", "r²SCAN+rVV10": 2.6, "rev-vdW-DF2": 2.45, "optB88-vdW": 2.49, "HSE06-D3(BJ)": 2.62, "ωB97M-V": 2.72}, {"member": "PhSH [benzenethiol]", "note": "C₆H₅S* + H₂ → PhSH + H*. The layer is crowded, in that its weakest molecule gains 0.4 eV less than a lone one in r²SCAN+rVV10. Any one molecule's loss can relieve that, so a fast loss may only thin the layer.", "r²SCAN+rVV10": 2.15, "rev-vdW-DF2": 2.07, "optB88-vdW": 2.12, "HSE06-D3(BJ)": 2.2, "ωB97M-V": 2.42}, {"member": "Si(nBu)(OH)₃ [butyltrihydroxysilane]", "note": "C₄H₁₁O₃Si* + H₂ → Si(nBu)(OH)₃ + H*.", "r²SCAN+rVV10": 2.81, "rev-vdW-DF2": 2.77, "optB88-vdW": 2.85, "HSE06-D3(BJ)": 2.81, "ωB97M-V": 2.95}, {"member": "Si(nPr)Cl₃ [trichloro(propyl)silane]", "note": "C₃H₇Cl₂Si* + H₂ → C₃H₈Cl₂Si + H*. A stretch of its way has no located saddle, and a higher one may lie there. The layer is crowded, in that its weakest molecule gains 0.6 eV less than a lone one in r²SCAN+rVV10. Any one molecule's loss can relieve that, so a fast loss may only thin the layer.", "r²SCAN+rVV10": 1.96, "rev-vdW-DF2": 1.94, "optB88-vdW": 2.01, "HSE06-D3(BJ)": 1.95, "ωB97M-V": 2.13}, {"member": "benzotriazole", "note": "C₆H₄N₃* + H₂ → benzotriazole + H*. The layer is crowded, in that its weakest molecule gains 0.5 eV less than a lone one in r²SCAN+rVV10. Any one molecule's loss can relieve that, so a fast loss may only thin the layer.", "r²SCAN+rVV10": 2.23, "rev-vdW-DF2": 2.19, "optB88-vdW": 2.26, "HSE06-D3(BJ)": 2.19, "ωB97M-V": 2.42}, {"member": "nPrCOOH [butanoic acid]", "note": "C₄H₇O₂* + H₂ → nPrCOOH + H*. The layer is crowded, in that its weakest molecule gains 0.3 eV less than a lone one in r²SCAN+rVV10. Any one molecule's loss can relieve that, so a fast loss may only thin the layer.", "r²SCAN+rVV10": 1.78, "rev-vdW-DF2": 1.72, "optB88-vdW": 1.83, "HSE06-D3(BJ)": 1.74, "ωB97M-V": 2.04}, {"member": "tBuCOOH [pivalic acid]", "note": "C₅H₉O₂* + H₂ → tBuCOOH + H*. The layer is crowded, in that its weakest molecule gains 0.5 eV less than a lone one in r²SCAN+rVV10. Any one molecule's loss can relieve that, so a fast loss may only thin the layer.", "r²SCAN+rVV10": 1.81, "rev-vdW-DF2": 1.78, "optB88-vdW": 1.84, "HSE06-D3(BJ)": 1.83, "ωB97M-V": 1.99}, {"member": "triazole [1,2,4-triazole]", "note": "C₂H₂N₃* + H₂ → triazole + H*. The layer is crowded, in that its weakest molecule gains 0.5 eV less than a lone one in r²SCAN+rVV10. Any one molecule's loss can relieve that, so a fast loss may only thin the layer.", "r²SCAN+rVV10": 3.04, "rev-vdW-DF2": 2.78, "optB88-vdW": 2.8, "HSE06-D3(BJ)": 3.08, "ωB97M-V": 3.21}], "agreement": {"margin": 0.03, "all methods": {"on_each_member's_sign": {"agree": 15, "disagree": 0}, "on_each_pair's_order": {"agree": 82, "disagree": 4, "too_close_to_tell": 19}}, "rev-vdW-DF2 against r²SCAN+rVV10": {"on_each_member's_sign": {"agree": 15, "disagree": 0}, "on_each_pair's_order": {"agree": 91, "disagree": 0, "too_close_to_tell": 14}, "mean_difference": -0.0687, "mean_absolute_difference_as_percent_of_the_mean_size": 3.2, "mean_absolute_difference_in_changes_between_members_as_percent_of_their_mean_size": 14.6}, "optB88-vdW against r²SCAN+rVV10": {"on_each_member's_sign": {"agree": 15, "disagree": 0}, "on_each_pair's_order": {"agree": 90, "disagree": 1, "too_close_to_tell": 14}, "mean_difference": -0.00133, "mean_absolute_difference_as_percent_of_the_mean_size": 2.6, "mean_absolute_difference_in_changes_between_members_as_percent_of_their_mean_size": 19.2}, "HSE06-D3(BJ) against r²SCAN+rVV10": {"on_each_member's_sign": {"agree": 15, "disagree": 0}, "on_each_pair's_order": {"agree": 91, "disagree": 1, "too_close_to_tell": 13}, "mean_difference": 0.00533, "mean_absolute_difference_as_percent_of_the_mean_size": 1.3, "mean_absolute_difference_in_changes_between_members_as_percent_of_their_mean_size": 9.9}, "ωB97M-V against r²SCAN+rVV10": {"on_each_member's_sign": {"agree": 15, "disagree": 0}, "on_each_pair's_order": {"agree": 88, "disagree": 1, "too_close_to_tell": 16}, "mean_difference": 0.203, "mean_absolute_difference_as_percent_of_the_mean_size": 9.6, "mean_absolute_difference_in_changes_between_members_as_percent_of_their_mean_size": 15.0}}}, {"quantity": "the fastest reaction's barrier from the bound molecule, in eV", "methods_and_checks": ["Each member is the first loss from one small, full layer, of a molecule from its better-held half (or of the nearest pairs, for a disulfide). A molecule's going back as it came is left out of the losses by heat. Which sorts were searched depends on what lies near those molecules, such as a proton of the face's, so a difference between members may be their packings' doing. A lower path, or another reaction altogether, may exist. Plane-wave PAW DFT on slabs in the DFT code. Learned potentials proposed the structures, r²SCAN+rVV10 converged them, and any other method is a single point on those. Energies have no zero-point terms. The fastest of the searched reactions is taken for each member, by transition-state theory at 250 °C and 10 Pa, so its sort can change along the series. No rate can exceed the gas's collisions with a site. A star marks what is bound to the surface, and an amorphous face is one small patch, whose sites may not be typical. A product can fall back until its by-product leaves, or until a further step uses it up, which is assumed to take a second. An H atom that splits off an arriving molecule on a metal is assumed not to return. This method's transition states missed our check against measurements: r²SCAN+rVV10 put 18 of 19, mostly of small molecules on silicon and metals, lower against the gas than experiments do, and was off by 0.38 eV on average (76% of their mean size, or 3.7 decades in a rate at 250 °C), and rev-vdW-DF2 by 0.30 eV (59%). A second check judged r²SCAN+rVV10's mean errors by pass marks that we fixed beforehand. Its measurements are mostly of small molecules, and its desorptions mostly of weakly bound ones, near 200 K. The 55 free-energy barriers to desorption from metals were 22% off, mostly too high, which passes, but is no better than guessing one value for all (rev-vdW-DF2 was 30% off, mostly too low, and misses). Without Au and Ag r²SCAN+rVV10's error is 32%, which would miss. The 31 on bare oxides and graphite were 18% off, which passes (rev-vdW-DF2 was 29% off, and misses). The 20 prefactors of desorption were 1.5 decades off, mostly too high, which only just passes, but is no better than guessing one value for all. The 16 free-energy barriers to a first reaction on metals were 26% off, mostly too low, which misses (rev-vdW-DF2 was 26% off, mostly too low, and misses). The 14 free-energy barriers to a layer's decomposition on metals were 51% off, mostly too high, which misses, and is no better than guessing one value for all (rev-vdW-DF2 was 50% off, and misses). The worst was four times too high, in a perfect layer that left its fragments no free site, and 3 more layers gave no value. The 10 chances that a precursor reacts at a collision were 4.2 decades off, too high in 8, which misses, and is no better than guessing one value for all (rev-vdW-DF2 was 4.0 decades off, too high in 8, and misses). About half of those references are our estimates from the dose that saturates a face, whereas the calculation is for its best site. The 12 chances that H₂ or CH₄ reacts at a collision with a metal were 1.6 decades off, too high in 12, which passes (rev-vdW-DF2 was 1.0 decades off, too high in 10, and passes). The 43 full layers' densities were 27% off, which misses. On metals the outcome was right for 42 of 43 molecules that react on heating, and 18 of 27 that leave whole, which misses. Another 5 of its slowest cases hadn't ended. No rate was checked for a precursor of Mo, Ru or Hf, on a native oxide, or for any precursor on a layer. These are calculated steps on ideal slabs, and no forecast of whether or where a film grows, even where the methods agree. A rule that we built on such steps called 22 of 50 published cases of selective deposition rightly (44%), where always saying “no selectivity” gets 25."], "members": [{"member": "AcOH [acetic acid]", "note": "C₂H₃O₂* + H₂ → AcOH + H*. The layer is crowded, in that its weakest molecule gains 0.3 eV less than a lone one in r²SCAN+rVV10. Any one molecule's loss can relieve that, so a fast loss may only thin the layer.", "r²SCAN+rVV10": 1.99, "rev-vdW-DF2": 1.95, "optB88-vdW": 2.05, "HSE06-D3(BJ)": 2.01, "ωB97M-V": 2.23}, {"member": "CF₃COOH [trifluoroacetic acid]", "note": "C₂F₃O₂* + H₂ → CF₃COOH + H*. The layer is crowded, in that its weakest molecule gains 0.5 eV less than a lone one in r²SCAN+rVV10. Any one molecule's loss can relieve that, so a fast loss may only thin the layer.", "r²SCAN+rVV10": 1.99, "rev-vdW-DF2": 1.92, "optB88-vdW": 2.0, "HSE06-D3(BJ)": 2.0, "ωB97M-V": 2.23}, {"member": "HCOOH [formic acid]", "note": "CHO₂* + H₂ → HCOOH + H*. The layer is crowded, in that its weakest molecule gains 0.3 eV less than a lone one in r²SCAN+rVV10. Any one molecule's loss can relieve that, so a fast loss may only thin the layer.", "r²SCAN+rVV10": 1.99, "rev-vdW-DF2": 1.94, "optB88-vdW": 2.04, "HSE06-D3(BJ)": 1.99, "ωB97M-V": 2.22}, {"member": "Hacac [acetylacetone (enol)]", "note": "C₅H₇O₂* + H₂ → Hacac + H*. A stretch of its way has no located saddle, and a higher one may lie there. The layer is crowded, in that its weakest molecule gains 0.3 eV less than a lone one in r²SCAN+rVV10. Any one molecule's loss can relieve that, so a fast loss may only thin the layer.", "r²SCAN+rVV10": 2.02, "rev-vdW-DF2": 1.98, "optB88-vdW": 2.09, "HSE06-D3(BJ)": 2.06, "ωB97M-V": 2.31}, {"member": "Hhfac [hexafluoroacetylacetone (enol)]", "note": "C₅HF₆O₂* + H₂ → Hhfac + H*.", "r²SCAN+rVV10": 1.97, "rev-vdW-DF2": 1.93, "optB88-vdW": 2.02, "HSE06-D3(BJ)": 2.06, "ωB97M-V": 2.29}, {"member": "MeSO₃H [methanesulfonic acid]", "note": "CH₃O₃S* + H₂ → MeSO₃H + H*. The layer is crowded, in that its weakest molecule gains 0.3 eV less than a lone one in r²SCAN+rVV10. Any one molecule's loss can relieve that, so a fast loss may only thin the layer.", "r²SCAN+rVV10": 2.11, "rev-vdW-DF2": 2.11, "optB88-vdW": 2.24, "HSE06-D3(BJ)": 2.09, "ωB97M-V": 2.3}, {"member": "PhSH [benzenethiol]", "note": "C₆H₅S* + H₂ → PhSH + H*. The layer is crowded, in that its weakest molecule gains 0.4 eV less than a lone one in r²SCAN+rVV10. Any one molecule's loss can relieve that, so a fast loss may only thin the layer.", "r²SCAN+rVV10": 2.21, "rev-vdW-DF2": 2.14, "optB88-vdW": 2.21, "HSE06-D3(BJ)": 2.28, "ωB97M-V": 2.5}, {"member": "Si(nBu)(OH)₃ [butyltrihydroxysilane]", "note": "C₄H₁₁O₃Si* + H₂ → Si(nBu)(OH)₃ + H*.", "r²SCAN+rVV10": 2.85, "rev-vdW-DF2": 2.8, "optB88-vdW": 2.92, "HSE06-D3(BJ)": 2.86, "ωB97M-V": 3.02}, {"member": "Si(nPr)Cl₃ [trichloro(propyl)silane]", "note": "C₃H₇Cl₂Si* + H₂ → C₃H₈Cl₂Si + H*. A stretch of its way has no located saddle, and a higher one may lie there. The layer is crowded, in that its weakest molecule gains 0.6 eV less than a lone one in r²SCAN+rVV10. Any one molecule's loss can relieve that, so a fast loss may only thin the layer.", "r²SCAN+rVV10": 2.02, "rev-vdW-DF2": 1.99, "optB88-vdW": 2.1, "HSE06-D3(BJ)": 2.02, "ωB97M-V": 2.21}, {"member": "benzotriazole", "note": "C₆H₄N₃* + H₂ → benzotriazole + H*. The layer is crowded, in that its weakest molecule gains 0.5 eV less than a lone one in r²SCAN+rVV10. Any one molecule's loss can relieve that, so a fast loss may only thin the layer.", "r²SCAN+rVV10": 2.35, "rev-vdW-DF2": 2.33, "optB88-vdW": 2.45, "HSE06-D3(BJ)": 2.33, "ωB97M-V": 2.59}, {"member": "nPrCOOH [butanoic acid]", "note": "C₄H₇O₂* + H₂ → nPrCOOH + H*. The layer is crowded, in that its weakest molecule gains 0.3 eV less than a lone one in r²SCAN+rVV10. Any one molecule's loss can relieve that, so a fast loss may only thin the layer.", "r²SCAN+rVV10": 1.87, "rev-vdW-DF2": 1.83, "optB88-vdW": 1.95, "HSE06-D3(BJ)": 1.85, "ωB97M-V": 2.14}, {"member": "triazole [1,2,4-triazole]", "note": "C₂H₂N₃* + H₂ → triazole + H*. The layer is crowded, in that its weakest molecule gains 0.5 eV less than a lone one in r²SCAN+rVV10. Any one molecule's loss can relieve that, so a fast loss may only thin the layer.", "r²SCAN+rVV10": 3.15, "rev-vdW-DF2": 2.88, "optB88-vdW": 2.94, "HSE06-D3(BJ)": 3.2, "ωB97M-V": 3.35}], "agreement": {"margin": 0.03, "all methods": {"on_each_member's_sign": {"agree": 12, "disagree": 0}, "on_each_pair's_order": {"agree": 47, "disagree": 1, "too_close_to_tell": 18}}, "rev-vdW-DF2 against r²SCAN+rVV10": {"on_each_member's_sign": {"agree": 12, "disagree": 0}, "on_each_pair's_order": {"agree": 52, "disagree": 0, "too_close_to_tell": 14}, "mean_difference": -0.06, "mean_absolute_difference_as_percent_of_the_mean_size": 2.7, "mean_absolute_difference_in_changes_between_members_as_percent_of_their_mean_size": 14.5}, "optB88-vdW against r²SCAN+rVV10": {"on_each_member's_sign": {"agree": 12, "disagree": 0}, "on_each_pair's_order": {"agree": 51, "disagree": 0, "too_close_to_tell": 15}, "mean_difference": 0.0408, "mean_absolute_difference_as_percent_of_the_mean_size": 3.4, "mean_absolute_difference_in_changes_between_members_as_percent_of_their_mean_size": 20.6}, "HSE06-D3(BJ) against r²SCAN+rVV10": {"on_each_member's_sign": {"agree": 12, "disagree": 0}, "on_each_pair's_order": {"agree": 49, "disagree": 1, "too_close_to_tell": 16}, "mean_difference": 0.0192, "mean_absolute_difference_as_percent_of_the_mean_size": 1.3, "mean_absolute_difference_in_changes_between_members_as_percent_of_their_mean_size": 10.7}, "ωB97M-V against r²SCAN+rVV10": {"on_each_member's_sign": {"agree": 12, "disagree": 0}, "on_each_pair's_order": {"agree": 49, "disagree": 1, "too_close_to_tell": 16}, "mean_difference": 0.239, "mean_absolute_difference_as_percent_of_the_mean_size": 10.8, "mean_absolute_difference_in_changes_between_members_as_percent_of_their_mean_size": 14.0}}}, {"quantity": "the fastest reaction's effective free-energy barrier G at 250 °C and 10 Pa, in eV, such that its rate for a site is (kT/h) exp(−G/kT)", "methods_and_checks": ["Each member is the first loss from one small, full layer, of a molecule from its better-held half (or of the nearest pairs, for a disulfide). A molecule's going back as it came is left out of the losses by heat. Which sorts were searched depends on what lies near those molecules, such as a proton of the face's, so a difference between members may be their packings' doing. A lower path, or another reaction altogether, may exist. Plane-wave PAW DFT on slabs in the DFT code. Learned potentials proposed the structures, r²SCAN+rVV10 converged them, and any other method is a single point on those. Energies have no zero-point terms. The fastest of the searched reactions is taken for each member, by transition-state theory at 250 °C and 10 Pa, so its sort can change along the series. No rate can exceed the gas's collisions with a site. A star marks what is bound to the surface, and an amorphous face is one small patch, whose sites may not be typical. A product can fall back until its by-product leaves, or until a further step uses it up, which is assumed to take a second. An H atom that splits off an arriving molecule on a metal is assumed not to return. This method's transition states missed our check against measurements: r²SCAN+rVV10 put 18 of 19, mostly of small molecules on silicon and metals, lower against the gas than experiments do, and was off by 0.38 eV on average (76% of their mean size, or 3.7 decades in a rate at 250 °C), and rev-vdW-DF2 by 0.30 eV (59%). A second check judged r²SCAN+rVV10's mean errors by pass marks that we fixed beforehand. Its measurements are mostly of small molecules, and its desorptions mostly of weakly bound ones, near 200 K. The 55 free-energy barriers to desorption from metals were 22% off, mostly too high, which passes, but is no better than guessing one value for all (rev-vdW-DF2 was 30% off, mostly too low, and misses). Without Au and Ag r²SCAN+rVV10's error is 32%, which would miss. The 31 on bare oxides and graphite were 18% off, which passes (rev-vdW-DF2 was 29% off, and misses). The 20 prefactors of desorption were 1.5 decades off, mostly too high, which only just passes, but is no better than guessing one value for all. The 16 free-energy barriers to a first reaction on metals were 26% off, mostly too low, which misses (rev-vdW-DF2 was 26% off, mostly too low, and misses). The 14 free-energy barriers to a layer's decomposition on metals were 51% off, mostly too high, which misses, and is no better than guessing one value for all (rev-vdW-DF2 was 50% off, and misses). The worst was four times too high, in a perfect layer that left its fragments no free site, and 3 more layers gave no value. The 10 chances that a precursor reacts at a collision were 4.2 decades off, too high in 8, which misses, and is no better than guessing one value for all (rev-vdW-DF2 was 4.0 decades off, too high in 8, and misses). About half of those references are our estimates from the dose that saturates a face, whereas the calculation is for its best site. The 12 chances that H₂ or CH₄ reacts at a collision with a metal were 1.6 decades off, too high in 12, which passes (rev-vdW-DF2 was 1.0 decades off, too high in 10, and passes). The 43 full layers' densities were 27% off, which misses. On metals the outcome was right for 42 of 43 molecules that react on heating, and 18 of 27 that leave whole, which misses. Another 5 of its slowest cases hadn't ended. No rate was checked for a precursor of Mo, Ru or Hf, on a native oxide, or for any precursor on a layer. These are calculated steps on ideal slabs, and no forecast of whether or where a film grows, even where the methods agree. A rule that we built on such steps called 22 of 50 published cases of selective deposition rightly (44%), where always saying “no selectivity” gets 25."], "members": [{"member": "AcOH [acetic acid]", "note": "C₂H₃O₂* + H₂ → AcOH + H*. In r²SCAN+rVV10 that rate is 10^-17.2 s⁻¹. The layer is crowded, in that its weakest molecule gains 0.3 eV less than a lone one in r²SCAN+rVV10. Any one molecule's loss can relieve that, so a fast loss may only thin the layer.", "r²SCAN+rVV10": 3.14, "rev-vdW-DF2": 3.09, "optB88-vdW": 3.17, "HSE06-D3(BJ)": 3.15, "ωB97M-V": 3.36}, {"member": "CF₃COOH [trifluoroacetic acid]", "note": "C₂F₃O₂* + H₂ → CF₃COOH + H*. In r²SCAN+rVV10 that rate is 10^-16.3 s⁻¹. The layer is crowded, in that its weakest molecule gains 0.5 eV less than a lone one in r²SCAN+rVV10. Any one molecule's loss can relieve that, so a fast loss may only thin the layer.", "r²SCAN+rVV10": 3.05, "rev-vdW-DF2": 2.97, "optB88-vdW": 3.01, "HSE06-D3(BJ)": 3.04, "ωB97M-V": 3.26}, {"member": "HCOOH [formic acid]", "note": "CHO₂* + H₂ → HCOOH + H*. In r²SCAN+rVV10 that rate is 10^-16.4 s⁻¹. The layer is crowded, in that its weakest molecule gains 0.3 eV less than a lone one in r²SCAN+rVV10. Any one molecule's loss can relieve that, so a fast loss may only thin the layer.", "r²SCAN+rVV10": 3.05, "rev-vdW-DF2": 3.0, "optB88-vdW": 3.07, "HSE06-D3(BJ)": 3.04, "ωB97M-V": 3.26}, {"member": "Hacac [acetylacetone (enol)]", "note": "C₅H₇O₂* + H₂ → Hacac + H*. A stretch of its way has no located saddle, and a higher one may lie there. In r²SCAN+rVV10 that rate is 10^-16.5 s⁻¹. The layer is crowded, in that its weakest molecule gains 0.3 eV less than a lone one in r²SCAN+rVV10. Any one molecule's loss can relieve that, so a fast loss may only thin the layer.", "r²SCAN+rVV10": 3.07, "rev-vdW-DF2": 3.01, "optB88-vdW": 3.1, "HSE06-D3(BJ)": 3.09, "ωB97M-V": 3.34}, {"member": "Hhfac [hexafluoroacetylacetone (enol)]", "note": "C₅HF₆O₂* + H₂ → Hhfac + H*. In r²SCAN+rVV10 that rate is 10^-17.3 s⁻¹.", "r²SCAN+rVV10": 3.14, "rev-vdW-DF2": 3.1, "optB88-vdW": 3.16, "HSE06-D3(BJ)": 3.23, "ωB97M-V": 3.45}, {"member": "Hthd [2,2,6,6-tetramethyl-3,5-heptanedione (enol)]", "note": "C₁₁H₁₉O₂* + H₂ → Hthd + H*. In r²SCAN+rVV10 that rate is 10^-17.2 s⁻¹.", "r²SCAN+rVV10": 3.14, "rev-vdW-DF2": 3.09, "optB88-vdW": 3.16, "HSE06-D3(BJ)": 3.13, "ωB97M-V": 3.31}, {"member": "MeSO₃H [methanesulfonic acid]", "note": "CH₃O₃S* + H₂ → MeSO₃H + H*. In r²SCAN+rVV10 that rate is 10^-18.3 s⁻¹. The layer is crowded, in that its weakest molecule gains 0.3 eV less than a lone one in r²SCAN+rVV10. Any one molecule's loss can relieve that, so a fast loss may only thin the layer.", "r²SCAN+rVV10": 3.25, "rev-vdW-DF2": 3.24, "optB88-vdW": 3.34, "HSE06-D3(BJ)": 3.21, "ωB97M-V": 3.43}, {"member": "OctPO₃H₂ [octylphosphonic acid]", "note": "C₈H₁₈O₃P* + H₂ → OctPO₃H₂ + H*. In r²SCAN+rVV10 its products lie 0.64 eV above that top, which can matter more to its rate. In r²SCAN+rVV10 that rate is 10^-22.7 s⁻¹. The layer is crowded, in that its weakest molecule gains 0.5 eV less than a lone one in r²SCAN+rVV10. Any one molecule's loss can relieve that, so a fast loss may only thin the layer.", "r²SCAN+rVV10": 3.71, "rev-vdW-DF2": 3.56, "optB88-vdW": 3.94, "HSE06-D3(BJ)": 3.72, "ωB97M-V": 3.83}, {"member": "PhSH [benzenethiol]", "note": "C₆H₅S* + H₂ → PhSH + H*. In r²SCAN+rVV10 that rate is 10^-18.0 s⁻¹. The layer is crowded, in that its weakest molecule gains 0.4 eV less than a lone one in r²SCAN+rVV10. Any one molecule's loss can relieve that, so a fast loss may only thin the layer.", "r²SCAN+rVV10": 3.22, "rev-vdW-DF2": 3.14, "optB88-vdW": 3.19, "HSE06-D3(BJ)": 3.28, "ωB97M-V": 3.49}, {"member": "Si(nBu)(OH)₃ [butyltrihydroxysilane]", "note": "C₄H₁₁O₃Si* + H₂ → Si(nBu)(OH)₃ + H*. In r²SCAN+rVV10 that rate is 10^-25.2 s⁻¹.", "r²SCAN+rVV10": 3.97, "rev-vdW-DF2": 3.92, "optB88-vdW": 4.0, "HSE06-D3(BJ)": 3.97, "ωB97M-V": 4.11}, {"member": "Si(nPr)Cl₃ [trichloro(propyl)silane]", "note": "C₃H₇Cl₂Si* + H₂ → C₃H₈Cl₂Si + H*. A stretch of its way has no located saddle, and a higher one may lie there. In r²SCAN+rVV10 that rate is 10^-17.1 s⁻¹. The layer is crowded, in that its weakest molecule gains 0.6 eV less than a lone one in r²SCAN+rVV10. Any one molecule's loss can relieve that, so a fast loss may only thin the layer.", "r²SCAN+rVV10": 3.13, "rev-vdW-DF2": 3.1, "optB88-vdW": 3.17, "HSE06-D3(BJ)": 3.11, "ωB97M-V": 3.29}, {"member": "benzotriazole", "note": "C₆H₄N₃* + H₂ → benzotriazole + H*. In r²SCAN+rVV10 that rate is 10^-19.9 s⁻¹. The layer is crowded, in that its weakest molecule gains 0.5 eV less than a lone one in r²SCAN+rVV10. Any one molecule's loss can relieve that, so a fast loss may only thin the layer.", "r²SCAN+rVV10": 3.42, "rev-vdW-DF2": 3.38, "optB88-vdW": 3.45, "HSE06-D3(BJ)": 3.38, "ωB97M-V": 3.61}, {"member": "nPrCOOH [butanoic acid]", "note": "C₄H₇O₂* + H₂ → nPrCOOH + H*. In r²SCAN+rVV10 that rate is 10^-15.5 s⁻¹. The layer is crowded, in that its weakest molecule gains 0.3 eV less than a lone one in r²SCAN+rVV10. Any one molecule's loss can relieve that, so a fast loss may only thin the layer.", "r²SCAN+rVV10": 2.96, "rev-vdW-DF2": 2.9, "optB88-vdW": 3.01, "HSE06-D3(BJ)": 2.92, "ωB97M-V": 3.22}, {"member": "tBuCOOH [pivalic acid]", "note": "C₅H₉O₂* + H₂ → tBuCOOH + H*. In r²SCAN+rVV10 that rate is 10^-16.2 s⁻¹. The layer is crowded, in that its weakest molecule gains 0.5 eV less than a lone one in r²SCAN+rVV10. Any one molecule's loss can relieve that, so a fast loss may only thin the layer.", "r²SCAN+rVV10": 3.04, "rev-vdW-DF2": 3.02, "optB88-vdW": 3.07, "HSE06-D3(BJ)": 3.06, "ωB97M-V": 3.22}, {"member": "triazole [1,2,4-triazole]", "note": "C₂H₂N₃* + H₂ → triazole + H*. In r²SCAN+rVV10 that rate is 10^-24.5 s⁻¹. The layer is crowded, in that its weakest molecule gains 0.5 eV less than a lone one in r²SCAN+rVV10. Any one molecule's loss can relieve that, so a fast loss may only thin the layer.", "r²SCAN+rVV10": 3.89, "rev-vdW-DF2": 3.63, "optB88-vdW": 3.66, "HSE06-D3(BJ)": 3.93, "ωB97M-V": 4.07}], "agreement": {"margin": 0.05, "all methods": {"on_each_member's_sign": {"agree": 15, "disagree": 0}, "on_each_pair's_order": {"agree": 74, "disagree": 2, "too_close_to_tell": 29}}, "rev-vdW-DF2 against r²SCAN+rVV10": {"on_each_member's_sign": {"agree": 15, "disagree": 0}, "on_each_pair's_order": {"agree": 88, "disagree": 0, "too_close_to_tell": 17}, "mean_difference": -0.0687, "mean_absolute_difference_as_percent_of_the_mean_size": 2.1, "mean_absolute_difference_in_changes_between_members_as_percent_of_their_mean_size": 17.1}, "optB88-vdW against r²SCAN+rVV10": {"on_each_member's_sign": {"agree": 15, "disagree": 0}, "on_each_pair's_order": {"agree": 86, "disagree": 1, "too_close_to_tell": 18}, "mean_difference": 0.0213, "mean_absolute_difference_as_percent_of_the_mean_size": 1.9, "mean_absolute_difference_in_changes_between_members_as_percent_of_their_mean_size": 25.6}, "HSE06-D3(BJ) against r²SCAN+rVV10": {"on_each_member's_sign": {"agree": 15, "disagree": 0}, "on_each_pair's_order": {"agree": 86, "disagree": 0, "too_close_to_tell": 19}, "mean_difference": 0.00533, "mean_absolute_difference_as_percent_of_the_mean_size": 0.9, "mean_absolute_difference_in_changes_between_members_as_percent_of_their_mean_size": 12.6}, "ωB97M-V against r²SCAN+rVV10": {"on_each_member's_sign": {"agree": 15, "disagree": 0}, "on_each_pair's_order": {"agree": 79, "disagree": 0, "too_close_to_tell": 26}, "mean_difference": 0.205, "mean_absolute_difference_as_percent_of_the_mean_size": 6.2, "mean_absolute_difference_in_changes_between_members_as_percent_of_their_mean_size": 18.3}}}]}